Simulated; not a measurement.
{"formula": "Mg(BH4)2", "space_group": "P4_2nm", "property": "Seebeck coefficient against doping and temperature", "of": {"carriers": "holes"}, "method": {"name": "Boltzmann equation at a constant relaxation time, on HSE06's bands with spin–orbit coupling, as our own script fitted them to its levels and r²SCAN's", "program": "The DFT code and BoltzTraP2 26.3.1", "known_error": "In our only tests with gaps over 1 eV in r²SCAN, on three oxides and TiCoSb, whose gaps reach 2.2 eV, it fell short of all 14 measured coefficients, typically by a third."}, "notes": ["BoltzTraP2 interpolated the bands from 127 k-points that symmetry leaves distinct, and misses further points near the edges by about 1 meV.", "Each mass is that of one parabolic band with as many holes and the same conductivity or Seebeck coefficient.", "The values without an axis are for grains of all orientations side by side.", "While one sign of carrier conducts, the coefficient depends on how the relaxation time changes with energy, and not on its length. The second set of values has scattering in proportion to the density of states, which in doped crystals missed measurements by more, nearly always falling short, and sometimes had the wrong sign.", "Doping only moves the Fermi level in the static crystal's bands, which is crude at 10²¹ per cm³. Phonon drag and polarons are left out, and whether the crystal can be so doped or so heated isn't calculated.", "The remaining notes are on the crystal's structure and ground state.", "The gap in r²SCAN is typically 20 to 30% too narrow, by our tests."], "caution": "Some of these results are doubtful; see the notes after them.", "structure": {"cell": {"a": 5.79, "c": 5.61}, "sites": [["Mg", "2a", 0, 0, 0], ["B", "4c", 0.2358, 0.2358, 0.2617], ["H", "4c", 0.2253, 0.2253, 0.4759], ["H", "4c", 0.3751, 0.3751, 0.185], ["H", "8d", 0.0476, 0.2986, 0.1888]], "relaxed_in": "r²SCAN", "starting_structure": "a calculated one from the Materials Project"}, "values": {"net_doping_per_cm3": [1e+18, 1e+19, 1e+20, 1e+21], "seebeck_coefficient_microvolt_per_K": {"300 K": [739, 542, 351, 186], "600 K": [825, 627, 429, 233], "900 K": [854, 655, 457, 258]}, "seebeck_coefficient_with_scattering_by_density_of_states_microvolt_per_K": {"300 K": [595, 398, 208, 76], "600 K": [744, 545, 349, 172], "900 K": [808, 610, 412, 222]}, "seebeck_coefficient_by_axis_microvolt_per_K": {"a": {"300 K": [753, 555, 361, 182], "600 K": [821, 623, 425, 227], "900 K": [851, 653, 455, 256]}, "c": {"300 K": [720, 523, 336, 192], "600 K": [831, 633, 435, 241], "900 K": [856, 658, 460, 260]}}, "conductivity_over_relaxation_time_1e18_per_ohm_m_s": {"300 K": [0.0094, 0.094, 0.92, 8.2], "600 K": [0.0066, 0.066, 0.66, 6.2], "900 K": [0.0052, 0.052, 0.52, 4.9]}, "conductivity_over_relaxation_time_by_axis_1e18_per_ohm_m_s": {"a": {"300 K": [0.0081, 0.081, 0.81, 7.6], "600 K": [0.0058, 0.058, 0.58, 5.5], "900 K": [0.0045, 0.045, 0.45, 4.3]}, "c": {"300 K": [0.012, 0.12, 1.1, 9.3], "600 K": [0.0082, 0.082, 0.81, 7.7], "900 K": [0.0065, 0.065, 0.65, 6.3]}}, "fermi_level_below_the_valence_band_top_eV": {"300 K": [-0.14, -0.08, -0.02, 0.05], "600 K": [-0.37, -0.25, -0.13, 0.0], "900 K": [-0.61, -0.43, -0.25, -0.07]}, "conductivity_mass_in_electron_masses": {"300 K": [3.0, 3.0, 3.1, 3.5], "600 K": [4.3, 4.3, 4.3, 4.5], "900 K": [5.4, 5.4, 5.5, 5.7]}, "seebeck_mass_in_electron_masses": {"300 K": [6.7, 6.7, 7.1, 8.5], "600 K": [6.5, 6.5, 6.5, 6.3], "900 K": [5.4, 5.4, 5.4, 5.2]}, "highest_power_factor_over_relaxation_time_1e10_W_per_m_K2_s": {"300 K": 28, "600 K": 34, "900 K": 33}, "doping_at_that_power_factor_per_cm3": {"300 K": 1e+21, "600 K": 1e+21, "900 K": 1e+21}, "seebeck_coefficient_at_that_power_factor_microvolt_per_K": {"300 K": 186, "600 K": 233, "900 K": 258}, "gap_of_these_bands_eV": 6.7}, "ground_state": {"method": "r²SCAN", "program": "dft", "energy_above_hull_meV_per_atom": 31, "magnetic_order": "none"}, "notes_on_the_results": {"notes": ["The bands are r²SCAN's, corrected by a fit to HSE06's own levels at 57 k-points. Near the edges the fit misses a point that is left out of it by about 1 meV, on average.", "The bands have a gap of 6.70 eV, against a gap of 5.86 eV in r²SCAN with spin–orbit coupling.", "Within 0.3 eV of their top, the valence bands have maxima at Γ (one valley), at R (2 valleys, 0.09 eV lower), at Γ (one valley, 0.25 eV lower) and at A (one valley, 0.28 eV lower). Valleys with a barrier of under 15 meV between them count as one.", "The highest power factor is sought among the dopings of 10¹⁷ to 10²¹ per cm³ that give the coefficient the carriers' own sign, and leave the Fermi level within 0.5 eV of the gap. At 300, 600 and 900 K it is still rising at one of those limits.", "The remaining notes are on the crystal's structure and ground state.", "The crystal lies 31 meV per atom above another structure of this formula, one from the Materials Project in space group I-4m2."]}, "run_times": {"this_property": ["r²SCAN+SOC single point with band energies, 4 runs (22 atoms, 48 k-points): from 6 s (bands at 9 k-points) to 18 s (bands at 109 k-points) on 16 vCPUs (AMD EPYC), summing to 39 s.", "Gaussian-process model of a hybrid's correction to the bands, 3 runs: 2 to 3 s each on 4 vCPUs (Intel Xeon), summing to 7 s.", "HSE06+SOC single point with band energies, 2 runs (22 atoms, 36 k-points, light settings): 51 s (bands at 20 k-points) and 2.4 min (bands at 28 k-points) on 16 vCPUs.", "BoltzTraP2, band interpolation and Boltzmann transport (22 atoms, 24 bands, 127 irreducible k-points): 8 s on 4 vCPUs (Intel Xeon).", "BoltzTraP2, band interpolation and search for valleys (22 atoms, 24 bands, 127 irreducible k-points): 2 s on 4 vCPUs (Intel Xeon).", "Together these used 64 vCPU-minutes."]}}